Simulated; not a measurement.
{"formula": "BaSrH2Se", "space_group": "Cmcm", "property": "band gap", "method": {"name": "HSE06, without phonons or spin–orbit coupling, but for the values that name the coupling", "program": "dft", "known_error": "In our tests on 150 semiconductors to which it gave 1 to 4 eV, HSE06 missed the measured gap by 0.3 eV on average, and was up to about 1 eV too narrow in ionic ones."}, "notes": ["Coordinates of k are in the reciprocal axes of the conventional cell."], "structure": {"cell": {"a": 4.3, "b": 13.315, "c": 8.32}, "sites": [["Ba", "4c", 0, 0.2621, 0.25], ["Sr", "4a", 0, 0, 0], ["H", "8f", 0, 0.1784, 0.5668], ["Se", "4c", 0, 0.5512, 0.25]], "relaxed_in": "r²SCAN", "starting_structure": "a calculated one from the Alexandria database"}, "values": {"band_gap_eV": 3.44, "gap_type": "direct", "valence_top_at": "zone-boundary point k = (0, 1, 0)", "conduction_bottom_at": "zone-boundary point k = (0, 1, 0)", "least_direct_gap_eV": 3.44, "band_gap_with_spin_orbit_eV": 3.41}, "ground_state": {"method": "r²SCAN", "program": "dft", "energy_above_hull_meV_per_atom": 39, "band_gap_eV": 2.94, "magnetic_order": "none"}, "notes_on_the_results": {"notes": ["The gap with spin–orbit coupling is HSE06's, less the 0.03 eV that the coupling takes from the gap in r²SCAN on this structure."]}, "run_times": {"this_property": ["HSE06 single point with band energies (10 atoms, 48 k-points, bands at 1 k-point): 16 s on 16 vCPUs (Intel Xeon).", "r²SCAN+SOC single point with band energies (10 atoms, 48 k-points, with a search for the band edges over many further k-points): 15 s on 16 vCPUs (Intel Xeon).", "Together these used 8.3 vCPU-minutes.", "Of these, the runs added for a study of the band edges with spin–orbit coupling (methods run: r²SCAN+SOC) used 4.0 vCPU-minutes.", "A calculation may also rest on runs that weren't added for it."]}}